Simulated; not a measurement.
{"formula": "TiSn9O20", "space_group": "C2/m", "property": "point defect", "of": {"defect": "Al on Sn's site", "site": ["Sn", "2c", 0, 0, 0.5]}, "method": {"name": "r²SCAN supercell at one k-point, searched from several starting structures in PBEsol, relaxed in VASP, given its energies by single points in our DFT code, corrected for its size, and set against HSE06's band edges", "program": "VASP 6.6.1 for the supercells' structures, with our DFT code for their energies, our DFT code for the band edges and the permittivity, and pydefect 0.10.1 for the correction", "known_error": "Twenty-four acceptors' levels were 0.26 eV from measured ones on average, and mostly too deep, and localised holes were up to 0.8 eV too deep; formation energies were 0.5 eV off for Schottky and Frenkel pairs, nearly all in halides, and a like calculation of neutral oxygen vacancies was 0.8 eV off. All those tests but the oxygen vacancies' had VASP's energies for the supercells, and not our DFT code's. The cells weren't relaxed again in our DFT code, which would usually change the energies only slightly. A capture's relaxation and emission peak are more sensitive to that."}, "notes": ["Charges from +1 to −1 were calculated, in a supercell of 90 atoms whose images lie 10.0 Å apart. There, at one mean-value k-point, away from Γ, VASP relaxed ten defect structures with PBEsol, and then, with r²SCAN, the best at each charge that the defect held. A relaxation stops, often at its first step in the second functional, once it is predicted to gain under 4 meV more in the first or 8 meV in the second, and that gain is counted. One that runs out of steps may have up to 50 meV left. The size correction (after Kumagai and Oba) uses a static permittivity of 12.7 to 17.0 by axis. Of three sites it is on the one that is lowest at a charge of −1, by 0.05 and 0.07 eV in PBEsol. Its other charges were started only there, and on another site its levels may differ. Of the five sites that Sn has, only three were calculated.", "But for a few atoms, the crystal's cell is nearly 5 copies of a smaller one. The smaller cell's bands and phonon branches are folded into this one's zone, so a gap may be direct, or a state or mode lie at Γ, only by that folding.", "Only the nearest neighbours are listed, so longer bonds may be left out. In such a compound of Ti, HSE06's gap may be too wide as well as too narrow, and the levels' depths err with it. The edges' error also passes into the formation energies of charged states, and of those with a shallow or localised carrier.", "The remaining notes are on the crystal's structure and ground state.", "The gap in r²SCAN is typically 20 to 30% too narrow, by our tests."], "caution": "Some of these results are doubtful; see the notes after them.", "structure": {"cell": {"a": 14.379, "b": 6.705, "c": 7.425, "beta": 92.48}, "sites": [["Ti", "2a", 0, 0, 0], ["Sn", "2c", 0, 0, 0.5], ["Sn", "4i", 0.1976, 0, 0.1988], ["Sn", "4i", 0.1994, 0, 0.7015], ["Sn", "4i", 0.3992, 0, 0.4013], ["Sn", "4i", 0.4012, 0, 0.9022], ["O", "4g", 0, 0.2987, 0], ["O", "4i", 0.0565, 0, 0.2469], ["O", "4i", 0.1329, 0, 0.9428], ["O", "4i", 0.2599, 0, 0.4554], ["O", "4i", 0.338, 0, 0.1451], ["O", "4i", 0.4618, 0, 0.6567], ["O", "8j", 0.1009, 0.1946, 0.5952], ["O", "8j", 0.1999, 0.3056, 0.1976]], "relaxed_in": "r²SCAN", "starting_structure": "a calculated one from the Materials Project"}, "values": {"host_band_gap_eV": 3.27, "stable_charges": [0, -1], "further_charges_may_be_stable": true, "transition_levels": [{"charges": "0/-1", "above_valence_band_eV": 0.91, "below_conduction_band_eV": 2.36, "kind": "hole localised at the defect"}], "formation_energy_with_fermi_level_at_valence_band_top_eV": {"0": 2.1, "-1": 3.02}, "formation_energy_with_fermi_level_in_mid_gap_eV": 1.38, "growth_for_these_energies": {"favours_the_defect": "most", "chemical_potentials_from_elements_at_0_K_eV": {"Al": -6.62, "Sn": -3.41}, "in_equilibrium_with": ["the phases into which the crystal would decompose, in its place", "O₂ gas at 1000 K and 1 bar", "solid SnO₂ from the Materials Project", "solid Al₂O₃ from the Materials Project"]}, "unpaired_electrons": {"0": 1, "-1": 0}, "capture_of_a_carrier": {"charge_before": 0, "captures": "electron", "zero_phonon_line_eV": 2.36, "relaxation_energy_eV": 1.3, "mean_phonon_energy_meV": 55, "huang_rhys_factor": 23.7, "classical_barrier_to_nonradiative_capture_eV": 0.21, "emission_peak_if_radiative_eV": 1.05, "emission_width_at_300_K_eV": 0.71}}, "ground_state": {"method": "r²SCAN", "program": "our DFT code", "energy_above_hull_meV_per_atom": 11, "magnetic_order": "none"}, "notes_on_the_results": {"notes": ["Aligned by the mean electrostatic potential, HSE06's valence-band top lies 0.87 eV below r²SCAN's, and its conduction-band bottom 0.17 eV above r²SCAN's, whose gap is 2.23 eV with the supercell's settings. These values leave out spin–orbit coupling, which hardly changes the ground state's gap. Unless it is said below, a deep level stays put while those edges move, so its depth changes by that edge's shift.", "The formation energies and levels are from single points in our DFT code with r²SCAN, at the same k-point, on the structures that VASP relaxed: the perfect cell's and the defect's at charges of +1, 0 and −1, and also as the trapped hole distorts it. The elements' energies are our DFT code's too, as the chemical potentials are. The structures, the spins, the orbitals that decide which states count and the relaxation that follows a capture are VASP's. So are r²SCAN's own gap and band edges above, and the energy by which the perfect crystal traps a carrier, which therefore compares only roughly with the energies here.", "At the level (0/−1) the hole is localised on a single O (one with 1 Al, 1 Sn and 1 Ti neighbours). Its energy is taken from the orbital that it empties, in the distorted cell with that orbital filled, since r²SCAN would spread it out, and moves with the valence-band top from r²SCAN to HSE06. It isn't known whether the defect can turn positive, since no starting structure put a second hole into the first one's distortion.", "At a charge of −1, it has 6 O at 1.92 to 2.01 Å, where Sn had 6 O at 2.05 to 2.08 Å. At a charge of 0 the defect has the localised hole. 77% of its orbital is on one O. The O's bond to Ti, of 1.91 Å, lengthens by 0.36 Å, its bond to Al, of 2.01 Å, lengthens by 0.03 Å, and its bond to Sn, of 2.09 Å, lengthens by 0.05 Å.", "These energies put the crystal 11 meV per atom above its competing phases of other formulas, which is within the functional's error, so it is taken as level with them, which narrows the chemical potentials' range or fixes them.", "At a charge of 0 the defect can capture an electron from the conduction-band bottom, which frees 2.36 eV. The atoms then move, by 2.5 amu^½ Å in mass-weighted distance, and give 1.30 eV to phonons, so the emission peaks at 1.05 eV. Of that relaxation, 0.34 eV is the correction for the cell's size, mostly for the ions' polarisation beyond it. The motion and its forces are only those within the cell. By the forces that set off that motion, the phonons' mean energy is 55 meV, and so the Huang–Rhys factor is 24. That makes the band 0.63 eV wide at half its height in the cold, and 0.71 eV at 300 K. The two states' parabolas cross 0.21 eV up, which is the classical barrier to capture without light. Any error in HSE06's gap passes into these energies. Stiff modes rule the phonons' mean energy, so the Huang–Rhys factor is a lower bound. In our tests in GaN, this method's emission peaks were 0.15 to 0.9 eV too low.", "By this method a hole also traps itself in the perfect crystal, by 0.32 eV, so no more than the rest of its depth binds it to the defect.", "O₂ is taken as no richer than at 1000 K and 1 bar, and all else is at 0 K. With the Fermi level less than 0.25 eV below the conduction-band bottom its energy is below zero, so it would form until it had pushed the Fermi level back."]}, "run_times": {"this_property": ["Our DFT code, r²SCAN single point, 6 runs: from 18 s (30 atoms, 36 k-points) to 76 s (90 atoms, 1 k-point, spin-polarised) on 4 vCPUs (Intel Xeon), summing to 4.2 min.", "Our DFT code, HSE06 single point (30 atoms, 36 k-points): 89 s on 16 vCPUs (AMD EPYC).", "Our DFT code, r²SCAN single point with band energies, 2 runs (30 atoms, 50 k-points): 29 s (bands at 4 k-points) and 59 s (bands at 13 k-points) on 4 vCPUs (Intel Xeon).", "Our DFT code, r²SCAN DFPT Γ-point phonons, permittivity and Born charges with their ground state (30 atoms, 48 k-points, further k-points of its own for the field's response): 3.4 min on 16 vCPUs (AMD EPYC).", "pydefect, finite-size charge corrections, 18 runs: 2 to 5 s each on 4 vCPUs, summing to 53 s.", "Its runs, timed or not, include those on the perfect crystal, and any on an element, but not those behind its hull of competing phases."]}}